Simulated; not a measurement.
{"material": "amorphous Ga₀.₅Y₀.₅O₁.₂₉N₀.₁₄ on GaN", "family": "amorphous insulators on GaN and silicon carbide", "design": {"channel": "GaN", "host": "Ga", "guest": "Y", "share": 0.5, "nitrogen": 0.1}, "what": "one periodic stack of amorphous Ga₀.₅Y₀.₅O₁.₂₉N₀.₁₄ and GaN(0001), with two interfaces", "formula": "Ga144Y24H18N128O69", "method": "Quenched from the melt with the learned potential PET-MAD, and partly relaxed in r²SCAN with the channel's inner planes held. The barriers use this stack's line-up, HSE06 edges for the channel, and dielectric-dependent PBE0 edges for the vibrating glass. The channel is two mirrored halves, whose backs are capped with hydrogen and face each other across a gap.", "check_against_measurements": {"summary": "Barriers for holes were compared with 18 photoemission values from three groups, mostly of simple oxides on GaN. A change of insulator within one group's values was 0.63 eV off, against 1.03 eV for predicting no change, but among the metal oxides alone it was hardly better than predicting no change. Barriers for electrons failed the same check (1.6 eV off, no better than no change), and oxynitrides, the interface's own dipole and the other properties are unchecked.", "properties": {"barrier for holes": {"bar": "missed, with an error in a change of 0.63 eV, where 0.5 was allowed and predicting no change gives 1.03", "least_change_taken_as_resolved": "0.65 eV"}}, "failed": {"barrier for electrons": "an error in a change of 1.63 eV, against a bar of 0.50 and 1.60 for predicting no change"}}, "known_limit": "Against 12 measured cases on GaN and SiC, ten of this method's conduction edges were within about 0.8 eV, as often high as low. MgO's was about 3 eV too low, and that of an oxide of Al and Ti 1.5 eV too high. So a change in the barrier for electrons between insulators was no better than predicting none.", "caveats": ["By our own rule, a cell is partly crystallised if its cations' strongest Bragg peak is over half a perfect crystal's. Glassy ones have 0.15 to 0.4 of it, and some lie between.", "The hybrid's gaps of these glasses can miss those of real films by about 2 eV either way. Silica's is 9.9 eV against a measured 8.9 (Afanas'ev and Stesmans, 2000), and MgO's barriers on GaN are 2.3 eV for holes and 0.1 for electrons, against a measured 1.2 and 2.8 (Supardan and colleagues, 2019)."], "against_photoemission": "This very pair wasn't compared. In the check's Ga₂O₃ on GaN, the insulator's conduction edge over the channel's valence edge is 0.38 eV below one group's measured value, and the barrier for holes is within 0.1 eV of one group's measured value. Nitrogen moves the valence edge, and this design may miss by another amount.", "quench_ps": 13.8, "partly_crystallised": false, "strongest_bragg_peak_of_the_cations": 0.253, "barriers_ev": {"electrons": 0.467, "holes": 1.14}, "r2scan_gap_at_one_k_point_ev": 1.975, "largest_force_left_ev_angstrom": 0.31, "structure_from_learned_potential": {"lattice_angstrom": [[9.567, 5.524, 0.0], [-9.567, 5.524, 0.0], [0.0, 0.0, 47.25]], "sites_fractional": [["Ga", 0.0001, 0.4972, 0.5939], ["Ga", 0.1595, 0.8277, 0.5938], ["Ga", 0.9921, 0.9895, 0.5955], ["Ga", 0.1615, 0.3264, 0.5955], ["Ga", 0.3286, 0.6598, 0.5942], ["Ga", 0.3269, 0.1613, 0.5933], ["Ga", 0.504, 0.5042, 0.5953], ["Ga", 0.6653, 0.8381, 0.594], ["Ga", 0.4912, 0.992, 0.591], ["Ga", 0.6622, 0.3281, 0.5861], ["Ga", 0.8315, 0.6631, 0.5967], ["Ga", 0.8358, 0.1671, 0.5924], ["N", 0.1638, 0.6622, 0.5796], ["N", 0.3278, 0.9969, 0.5789], ["N", 0.1602, 0.1612, 0.5808], ["N", 0.331, 0.4924, 0.5813], ["N", 0.4943, 0.8265, 0.5798], ["N", 0.4964, 0.3321, 0.5809], ["N", 0.6685, 0.67, 0.5811], ["N", 0.8322, 0.0005, 0.5797], ["N", 0.6634, 0.1612, 0.5796], ["N", 0.8312, 0.4957, 0.5806], ["N", 0.993, 0.8249, 0.58], ["N", 0.0013, 0.3331, 0.58], ["Ga", 0.167, 0.6669, 0.5389], ["Ga", 0.3317, 0.9992, 0.5384], ["Ga", 0.1647, 0.1657, 0.5395], ["Ga", 0.3326, 0.4988, 0.5397], ["Ga", 0.4992, 0.8312, 0.5387], ["Ga", 0.4973, 0.3335, 0.5383], ["Ga", 0.6677, 0.6676, 0.5397], ["Ga", 0.8337, 0.9994, 0.5389], ["Ga", 0.6667, 0.1644, 0.5376], ["Ga", 0.8356, 0.5025, 0.5385], ["Ga", 0.9991, 0.8324, 0.5393], ["Ga", 0.0013, 0.334, 0.5388], ["N", 0.0, 0.5, 0.5253], ["N", 0.1667, 0.8333, 0.5253], ["N", 0.0, 0.0, 0.5253], ["N", 0.1667, 0.3333, 0.5253], ["N", 0.3333, 0.6667, 0.5253], ["N", 0.3333, 0.1667, 0.5253], ["N", 0.5, 0.5, 0.5253], ["N", 0.6667, 0.8333, 0.5253], ["N", 0.5, 0.0, 0.5253], ["N", 0.6667, 0.3333, 0.5253], ["N", 0.8333, 0.6667, 0.5253], ["N", 0.8333, 0.1667, 0.5253], ["Ga", 0.0, 0.5, 0.4839], ["Ga", 0.1667, 0.8333, 0.4839], ["Ga", 0.0, 0.0, 0.4839], ["Ga", 0.1667, 0.3333, 0.4839], ["Ga", 0.3333, 0.6667, 0.4839], ["Ga", 0.3333, 0.1667, 0.4839], ["Ga", 0.5, 0.5, 0.4839], ["Ga", 0.6667, 0.8333, 0.4839], ["Ga", 0.5, 0.0, 0.4839], ["Ga", 0.6667, 0.3333, 0.4839], ["Ga", 0.8333, 0.6667, 0.4839], ["Ga", 0.8333, 0.1667, 0.4839], ["N", 0.1667, 0.6667, 0.4703], ["N", 0.3333, 1.0, 0.4703], ["N", 0.1667, 0.1667, 0.4703], ["N", 0.3333, 0.5, 0.4703], ["N", 0.5, 0.8333, 0.4703], ["N", 0.5, 0.3333, 0.4703], ["N", 0.6667, 0.6667, 0.4703], ["N", 0.8333, 1.0, 0.4703], ["N", 0.6667, 0.1667, 0.4703], ["N", 0.8333, 0.5, 0.4703], ["N", 0.0, 0.8333, 0.4703], ["N", 1.0, 0.3333, 0.4703], ["Ga", 0.1667, 0.6667, 0.4289], ["Ga", 0.3333, 1.0, 0.4289], ["Ga", 0.1667, 0.1667, 0.4289], ["Ga", 0.3333, 0.5, 0.4289], ["Ga", 0.5, 0.8333, 0.4289], ["Ga", 0.5, 0.3333, 0.4289], ["Ga", 0.6667, 0.6667, 0.4289], ["Ga", 0.8333, 1.0, 0.4289], ["Ga", 0.6667, 0.1667, 0.4289], ["Ga", 0.8333, 0.5, 0.4289], ["Ga", 0.0, 0.8333, 0.4289], ["Ga", 1.0, 0.3333, 0.4289], ["N", 0.0, 0.5, 0.4154], ["N", 0.1667, 0.8333, 0.4154], ["N", 0.0, 0.0, 0.4154], ["N", 0.1667, 0.3333, 0.4154], ["N", 0.3333, 0.6667, 0.4154], ["N", 0.3333, 0.1667, 0.4154], ["N", 0.5, 0.5, 0.4154], ["N", 0.6667, 0.8333, 0.4154], ["N", 0.5, 0.0, 0.4154], ["N", 0.6667, 0.3333, 0.4154], ["N", 0.8333, 0.6667, 0.4154], ["N", 0.8333, 0.1667, 0.4154], ["Ga", 0.0, 0.5, 0.3739], ["Ga", 0.1667, 0.8333, 0.3739], ["Ga", 0.0, 0.0, 0.3739], ["Ga", 0.1667, 0.3333, 0.3739], ["Ga", 0.3333, 0.6667, 0.3739], ["Ga", 0.3333, 0.1667, 0.3739], ["Ga", 0.5, 0.5, 0.3739], ["Ga", 0.6667, 0.8333, 0.3739], ["Ga", 0.5, 0.0, 0.3739], ["Ga", 0.6667, 0.3333, 0.3739], ["Ga", 0.8333, 0.6667, 0.3739], ["Ga", 0.8333, 0.1667, 0.3739], ["N", 0.1667, 0.6667, 0.3604], ["N", 0.3333, 1.0, 0.3604], ["N", 0.1667, 0.1667, 0.3604], ["N", 0.3333, 0.5, 0.3604], ["N", 0.5, 0.8333, 0.3604], ["N", 0.5, 0.3333, 0.3604], ["N", 0.6667, 0.6667, 0.3604], ["N", 0.8333, 1.0, 0.3604], ["N", 0.6667, 0.1667, 0.3604], ["N", 0.8333, 0.5, 0.3604], ["N", 0.0, 0.8333, 0.3604], ["N", 1.0, 0.3333, 0.3604], ["H", 0.3333, 1.0, 0.3388], ["H", 0.1667, 0.1667, 0.3388], ["H", 0.3333, 0.5, 0.3388], ["H", 0.5, 0.8333, 0.3388], ["H", 0.6667, 0.6667, 0.3388], ["H", 0.6667, 0.1667, 0.3388], ["H", 0.8333, 0.5, 0.3388], ["H", 0.0, 0.8333, 0.3388], ["H", 1.0, 0.3333, 0.3388], ["Ga", 0.9989, 0.5042, 0.0002], ["Ga", 0.1732, 0.8282, 0.9985], ["Ga", 0.0099, 0.9961, 0.0019], ["Ga", 0.1653, 0.3288, 0.0015], ["Ga", 0.3328, 0.6601, 0.0002], ["Ga", 0.3376, 0.1625, 0.0021], ["Ga", 0.4972, 0.4942, 0.9996], ["Ga", 0.6679, 0.8331, 0.9998], ["Ga", 0.5027, 0.9989, 0.9998], ["Ga", 0.671, 0.3363, 0.9999], ["Ga", 0.8306, 0.6649, 0.9969], ["Ga", 0.8339, 0.1688, 0.9992], ["N", 0.1695, 0.664, 0.014], ["N", 0.3358, 0.996, 0.0141], ["N", 0.1707, 0.1657, 0.0148], ["N", 0.3334, 0.495, 0.0141], ["N", 0.5005, 0.8304, 0.0131], ["N", 0.503, 0.3329, 0.0136], ["N", 0.664, 0.6637, 0.0125], ["N", 0.8387, 0.0009, 0.0124], ["N", 0.6681, 0.167, 0.0135], ["N", 0.8334, 0.5032, 0.0137], ["N", 0.002, 0.8248, 0.0127], ["N", 0.9999, 0.3345, 0.0129], ["Ga", 0.1671, 0.6666, 0.0549], ["Ga", 0.3334, 0.9988, 0.055], ["Ga", 0.1673, 0.1668, 0.0557], ["Ga", 0.3339, 0.4998, 0.0551], ["Ga", 0.4999, 0.8329, 0.0546], ["Ga", 0.5009, 0.3338, 0.055], ["Ga", 0.6668, 0.6661, 0.0542], ["Ga", 0.834, 0.0004, 0.0545], ["Ga", 0.6668, 0.1669, 0.0547], ["Ga", 0.8335, 0.501, 0.0547], ["Ga", 0.0001, 0.8307, 0.0543], ["Ga", 0.9997, 0.3337, 0.0547], ["N", 0.0, 0.5, 0.0685], ["N", 0.1667, 0.8333, 0.0685], ["N", 0.0, 0.0, 0.0685], ["N", 0.1667, 0.3333, 0.0685], ["N", 0.3333, 0.6667, 0.0685], ["N", 0.3333, 0.1667, 0.0685], ["N", 0.5, 0.5, 0.0685], ["N", 0.6667, 0.8333, 0.0685], ["N", 0.5, 0.0, 0.0685], ["N", 0.6667, 0.3333, 0.0685], ["N", 0.8333, 0.6667, 0.0685], ["N", 0.8333, 0.1667, 0.0685], ["Ga", 0.0, 0.5, 0.1099], ["Ga", 0.1667, 0.8333, 0.1099], ["Ga", 0.0, 0.0, 0.1099], ["Ga", 0.1667, 0.3333, 0.1099], ["Ga", 0.3333, 0.6667, 0.1099], ["Ga", 0.3333, 0.1667, 0.1099], ["Ga", 0.5, 0.5, 0.1099], ["Ga", 0.6667, 0.8333, 0.1099], ["Ga", 0.5, 0.0, 0.1099], ["Ga", 0.6667, 0.3333, 0.1099], ["Ga", 0.8333, 0.6667, 0.1099], ["Ga", 0.8333, 0.1667, 0.1099], ["N", 0.1667, 0.6667, 0.1235], ["N", 0.3333, 1.0, 0.1235], ["N", 0.1667, 0.1667, 0.1235], ["N", 0.3333, 0.5, 0.1235], ["N", 0.5, 0.8333, 0.1235], ["N", 0.5, 0.3333, 0.1235], ["N", 0.6667, 0.6667, 0.1235], ["N", 0.8333, 1.0, 0.1235], ["N", 0.6667, 0.1667, 0.1235], ["N", 0.8333, 0.5, 0.1235], ["N", 0.0, 0.8333, 0.1235], ["N", 1.0, 0.3333, 0.1235], ["Ga", 0.1667, 0.6667, 0.1649], ["Ga", 0.3333, 1.0, 0.1649], ["Ga", 0.1667, 0.1667, 0.1649], ["Ga", 0.3333, 0.5, 0.1649], ["Ga", 0.5, 0.8333, 0.1649], ["Ga", 0.5, 0.3333, 0.1649], ["Ga", 0.6667, 0.6667, 0.1649], ["Ga", 0.8333, 1.0, 0.1649], ["Ga", 0.6667, 0.1667, 0.1649], ["Ga", 0.8333, 0.5, 0.1649], ["Ga", 0.0, 0.8333, 0.1649], ["Ga", 1.0, 0.3333, 0.1649], ["N", 0.0, 0.5, 0.1784], ["N", 0.1667, 0.8333, 0.1784], ["N", 0.0, 0.0, 0.1784], ["N", 0.1667, 0.3333, 0.1784], ["N", 0.3333, 0.6667, 0.1784], ["N", 0.3333, 0.1667, 0.1784], ["N", 0.5, 0.5, 0.1784], ["N", 0.6667, 0.8333, 0.1784], ["N", 0.5, 0.0, 0.1784], ["N", 0.6667, 0.3333, 0.1784], ["N", 0.8333, 0.6667, 0.1784], ["N", 0.8333, 0.1667, 0.1784], ["Ga", 0.0, 0.5, 0.2199], ["Ga", 0.1667, 0.8333, 0.2199], ["Ga", 0.0, 0.0, 0.2199], ["Ga", 0.1667, 0.3333, 0.2199], ["Ga", 0.3333, 0.6667, 0.2199], ["Ga", 0.3333, 0.1667, 0.2199], ["Ga", 0.5, 0.5, 0.2199], ["Ga", 0.6667, 0.8333, 0.2199], ["Ga", 0.5, 0.0, 0.2199], ["Ga", 0.6667, 0.3333, 0.2199], ["Ga", 0.8333, 0.6667, 0.2199], ["Ga", 0.8333, 0.1667, 0.2199], ["N", 0.1667, 0.6667, 0.2334], ["N", 0.3333, 1.0, 0.2334], ["N", 0.1667, 0.1667, 0.2334], ["N", 0.3333, 0.5, 0.2334], ["N", 0.5, 0.8333, 0.2334], ["N", 0.5, 0.3333, 0.2334], ["N", 0.6667, 0.6667, 0.2334], ["N", 0.8333, 1.0, 0.2334], ["N", 0.6667, 0.1667, 0.2334], ["N", 0.8333, 0.5, 0.2334], ["N", 0.0, 0.8333, 0.2334], ["N", 1.0, 0.3333, 0.2334], ["H", 0.3333, 1.0, 0.255], ["H", 0.1667, 0.1667, 0.255], ["H", 0.3333, 0.5, 0.255], ["H", 0.5, 0.8333, 0.255], ["H", 0.6667, 0.6667, 0.255], ["H", 0.6667, 0.1667, 0.255], ["H", 0.8333, 0.5, 0.255], ["H", 0.0, 0.8333, 0.255], ["H", 1.0, 0.3333, 0.255], ["Y", 0.8114, 0.4524, 0.6603], ["N", 0.9103, 0.3436, 0.6851], ["O", 0.599, 0.8998, 0.8407], ["O", 0.0289, 0.3339, 0.8015], ["Y", 0.1998, 0.5131, 0.7715], ["O", 0.5551, 0.4686, 0.797], ["O", 0.138, 0.6365, 0.8], ["O", 0.8333, 0.1672, 0.9596], ["O", 0.8392, 0.7819, 0.8532], ["O", 0.6566, 0.3207, 0.9033], ["Y", 0.1313, 0.4736, 0.9386], ["Ga", 0.3262, 0.9846, 0.6438], ["N", 0.277, 0.8031, 0.8553], ["N", 0.2824, 0.2728, 0.8168], ["Y", 0.8175, 0.0084, 0.8599], ["O", 0.5247, 0.5504, 0.8579], ["Ga", 0.7886, 0.2069, 0.7125], ["O", 0.973, 0.9623, 0.633], ["Ga", 0.2418, 0.8418, 0.7066], ["O", 0.5224, 0.0014, 0.9609], ["O", 0.8949, 0.6459, 0.8074], ["O", 0.6878, 0.1491, 0.7975], ["O", 0.4181, 0.6441, 0.7576], ["Ga", 0.2009, 0.2839, 0.7137], ["O", 0.0483, 0.5309, 0.7404], ["Ga", 0.3174, 0.3038, 0.9481], ["N", 0.1059, 0.8272, 0.7317], ["O", 0.1634, 0.667, 0.686], ["O", 0.5032, 0.6689, 0.6812], ["O", 0.0011, 0.5278, 0.9615], ["Ga", 0.9829, 0.2673, 0.6573], ["O", 0.4055, 0.8801, 0.7242], ["Ga", 0.1315, 0.6709, 0.8789], ["O", 0.3485, 0.1201, 0.7505], ["Y", 0.4096, 0.3342, 0.7637], ["Ga", 0.0676, 0.4863, 0.7036], ["O", 0.3211, 0.289, 0.6844], ["O", 0.1189, 0.0875, 0.7143], ["O", 0.969, 0.1201, 0.6787], ["Ga", 0.9675, 0.6449, 0.7347], ["O", 0.8029, 0.6211, 0.6348], ["O", 0.5203, 0.5291, 0.6336], ["O", 0.6547, 0.9367, 0.759], ["Ga", 0.7061, 0.5862, 0.8611], ["O", 0.229, 0.3385, 0.7513], ["O", 0.7404, 0.7616, 0.7097], ["Y", 0.9314, 0.478, 0.8179], ["O", 0.6934, 0.3492, 0.9612], ["O", 0.2068, 0.0517, 0.8656], ["O", 0.6245, 0.2476, 0.6661], ["Ga", 0.1485, 1.0, 0.746], ["O", 0.3715, 0.59, 0.819], ["Ga", 0.3394, 0.9819, 0.8722], ["O", 0.3258, 0.6374, 0.9613], ["O", 0.4252, 0.9032, 0.7986], ["Y", 0.8776, 0.0118, 0.944], ["O", 0.7984, 0.6543, 0.958], ["Y", 0.5321, 0.7799, 0.7201], ["Y", 0.1364, 0.086, 0.6619], ["Ga", 0.7041, 0.5839, 0.7202], ["O", 0.3719, 0.9821, 0.9096], ["O", 0.9332, 0.37, 0.9136], ["O", 0.6359, 0.2061, 0.7282], ["O", 0.3408, 0.163, 0.963], ["Y", 0.3922, 0.8182, 0.935], ["Y", 0.4295, 0.7029, 0.8658], ["Ga", 0.245, 0.8098, 0.8155], ["O", 0.0006, 0.5034, 0.6334], ["O", 0.3105, 0.0038, 0.683], ["O", 0.6983, 0.0094, 0.6993], ["O", 0.836, 0.1975, 0.6309], ["Ga", 0.7336, 0.6057, 0.789], ["O", 0.5372, 0.4244, 0.7254], ["Ga", 0.6452, 0.2739, 0.8663], ["Y", 0.6623, 0.1821, 0.9362], ["Y", 0.5407, 0.7702, 0.793], ["O", 0.2487, 0.2117, 0.9146], ["O", 0.9392, 0.0582, 0.821], ["O", 0.1974, 0.4338, 0.698], ["Y", 0.6156, 0.6571, 0.9345], ["O", 0.7356, 0.7701, 0.7952], ["O", 0.1434, 0.3057, 0.6359], ["Ga", 0.1008, 0.2506, 0.8264], ["O", 0.4726, 0.4706, 0.9588], ["Ga", 0.9167, 0.8049, 0.8899], ["O", 0.7479, 0.6325, 0.9003], ["O", 0.9063, 0.1877, 0.7381], ["Ga", 0.9542, 0.3304, 0.8774], ["N", 0.4771, 0.1249, 0.8466], ["O", 0.2169, 0.8393, 0.9604], ["O", 0.9935, 0.9894, 0.7657], ["Ga", 0.4266, 0.4584, 0.8254], ["O", 0.0178, 0.5041, 0.8595], ["N", 0.1657, 0.8252, 0.6333], ["Y", 0.3441, 0.4861, 0.6603], ["O", 0.4839, 0.9935, 0.63], ["O", 0.1975, 0.9525, 0.8102], ["Ga", 0.1623, 0.667, 0.646], ["Ga", 0.1211, 0.1406, 0.886], ["O", 0.8428, 0.5663, 0.701], ["O", 0.771, 0.1962, 0.8636], ["Ga", 0.561, 0.0381, 0.8248], ["Y", 0.8866, 0.9951, 0.7182], ["O", 0.7987, 0.5946, 0.7538], ["Y", 0.662, 0.0475, 0.6556], ["N", 0.9432, 0.9816, 0.8995], ["N", 0.0541, 0.2415, 0.8654], ["O", 0.2967, 0.6273, 0.6327], ["Y", 0.4796, 0.2248, 0.6984], ["O", 0.0358, 0.9924, 0.9632], ["O", 0.1673, 0.3195, 0.9617], ["O", 0.0325, 0.7353, 0.9008], ["O", 0.3175, 0.1416, 0.632], ["O", 0.2425, 0.6293, 0.9023], ["Y", 0.8581, 0.115, 0.7806], ["Y", 0.9629, 0.8753, 0.8076], ["Y", 0.6924, 0.7215, 0.6562], ["Y", 0.5131, 0.0372, 0.7575], ["O", 0.5417, 0.7743, 0.9055], ["O", 0.7312, 0.4443, 0.8468], ["Y", 0.1977, 0.9868, 0.9353], ["Ga", 0.3045, 0.1234, 0.8304], ["O", 0.6662, 0.8706, 0.6325], ["Y", 0.8388, 0.5167, 0.9305], ["O", 0.6842, 0.8399, 0.9604]]}, "structure_after_r2scan": {"lattice_angstrom": [[9.567, 5.524, 0.0], [-9.567, 5.524, 0.0], [0.0, 0.0, 47.25]], "sites_fractional": [["Ga", 0.0006, 0.5007, 0.5941], ["Ga", 0.1613, 0.8324, 0.594], ["Ga", 0.9935, 0.9927, 0.5955], ["Ga", 0.1619, 0.3297, 0.5958], ["Ga", 0.3284, 0.6631, 0.5943], ["Ga", 0.3277, 0.1653, 0.5934], ["Ga", 0.5043, 0.5078, 0.5958], ["Ga", 0.6659, 0.8417, 0.594], ["Ga", 0.4917, 0.9955, 0.5916], ["Ga", 0.6627, 0.3304, 0.5867], ["Ga", 0.8316, 0.6663, 0.5964], ["Ga", 0.836, 0.1704, 0.5924], ["N", 0.1642, 0.6656, 0.5797], ["N", 0.3293, 0.0011, 0.579], ["N", 0.1609, 0.1649, 0.5809], ["N", 0.3312, 0.4958, 0.5816], ["N", 0.4945, 0.8299, 0.5801], ["N", 0.4975, 0.3359, 0.5811], ["N", 0.6686, 0.6731, 0.5811], ["N", 0.8332, 0.0037, 0.5798], ["N", 0.6635, 0.1635, 0.5795], ["N", 0.8314, 0.4984, 0.5807], ["N", 0.994, 0.8281, 0.58], ["N", 0.0021, 0.3367, 0.5801], ["Ga", 0.167, 0.6672, 0.539], ["Ga", 0.3319, 0.9996, 0.5385], ["Ga", 0.1647, 0.1663, 0.5396], ["Ga", 0.3326, 0.499, 0.5399], ["Ga", 0.4992, 0.8318, 0.5389], ["Ga", 0.4974, 0.3339, 0.5386], ["Ga", 0.6676, 0.668, 0.5398], ["Ga", 0.8339, 0.9999, 0.539], ["Ga", 0.6665, 0.1647, 0.5378], ["Ga", 0.8356, 0.5026, 0.5386], ["Ga", 0.9992, 0.8328, 0.5393], ["Ga", 0.0016, 0.3345, 0.539], ["N", 0.0, 0.5, 0.5253], ["N", 0.1667, 0.8333, 0.5253], ["N", 0.0, 0.0, 0.5253], ["N", 0.1667, 0.3333, 0.5253], ["N", 0.3333, 0.6667, 0.5253], ["N", 0.3333, 0.1667, 0.5253], ["N", 0.5, 0.5, 0.5253], ["N", 0.6667, 0.8333, 0.5253], ["N", 0.5, 0.0, 0.5253], ["N", 0.6667, 0.3333, 0.5253], ["N", 0.8333, 0.6667, 0.5253], ["N", 0.8333, 0.1667, 0.5253], ["Ga", 0.0, 0.5, 0.4839], ["Ga", 0.1667, 0.8333, 0.4839], ["Ga", 0.0, 0.0, 0.4839], ["Ga", 0.1667, 0.3333, 0.4839], ["Ga", 0.3333, 0.6667, 0.4839], ["Ga", 0.3333, 0.1667, 0.4839], ["Ga", 0.5, 0.5, 0.4839], ["Ga", 0.6667, 0.8333, 0.4839], ["Ga", 0.5, 0.0, 0.4839], ["Ga", 0.6667, 0.3333, 0.4839], ["Ga", 0.8333, 0.6667, 0.4839], ["Ga", 0.8333, 0.1667, 0.4839], ["N", 0.1667, 0.6667, 0.4703], ["N", 0.3333, 1.0, 0.4703], ["N", 0.1667, 0.1667, 0.4703], ["N", 0.3333, 0.5, 0.4703], ["N", 0.5, 0.8333, 0.4703], ["N", 0.5, 0.3333, 0.4703], ["N", 0.6667, 0.6667, 0.4703], ["N", 0.8333, 1.0, 0.4703], ["N", 0.6667, 0.1667, 0.4703], ["N", 0.8333, 0.5, 0.4703], ["N", 0.0, 0.8333, 0.4703], ["N", 1.0, 0.3333, 0.4703], ["Ga", 0.1667, 0.6667, 0.4289], ["Ga", 0.3333, 1.0, 0.4289], ["Ga", 0.1667, 0.1667, 0.4289], ["Ga", 0.3333, 0.5, 0.4289], ["Ga", 0.5, 0.8333, 0.4289], ["Ga", 0.5, 0.3333, 0.4289], ["Ga", 0.6667, 0.6667, 0.4289], ["Ga", 0.8333, 1.0, 0.4289], ["Ga", 0.6667, 0.1667, 0.4289], ["Ga", 0.8333, 0.5, 0.4289], ["Ga", 0.0, 0.8333, 0.4289], ["Ga", 1.0, 0.3333, 0.4289], ["N", 0.0, 0.5, 0.4154], ["N", 0.1667, 0.8333, 0.4154], ["N", 0.0, 0.0, 0.4154], ["N", 0.1667, 0.3333, 0.4154], ["N", 0.3333, 0.6667, 0.4154], ["N", 0.3333, 0.1667, 0.4154], ["N", 0.5, 0.5, 0.4154], ["N", 0.6667, 0.8333, 0.4154], ["N", 0.5, 0.0, 0.4154], ["N", 0.6667, 0.3333, 0.4154], ["N", 0.8333, 0.6667, 0.4154], ["N", 0.8333, 0.1667, 0.4154], ["Ga", 0.0, 0.5, 0.3739], ["Ga", 0.1667, 0.8333, 0.3739], ["Ga", 0.0, 0.0, 0.3739], ["Ga", 0.1667, 0.3333, 0.3739], ["Ga", 0.3333, 0.6667, 0.3739], ["Ga", 0.3333, 0.1667, 0.3739], ["Ga", 0.5, 0.5, 0.3739], ["Ga", 0.6667, 0.8333, 0.3739], ["Ga", 0.5, 0.0, 0.3739], ["Ga", 0.6667, 0.3333, 0.3739], ["Ga", 0.8333, 0.6667, 0.3739], ["Ga", 0.8333, 0.1667, 0.3739], ["N", 0.1667, 0.6667, 0.3604], ["N", 0.3333, 1.0, 0.3604], ["N", 0.1667, 0.1667, 0.3604], ["N", 0.3333, 0.5, 0.3604], ["N", 0.5, 0.8333, 0.3604], ["N", 0.5, 0.3333, 0.3604], ["N", 0.6667, 0.6667, 0.3604], ["N", 0.8333, 1.0, 0.3604], ["N", 0.6667, 0.1667, 0.3604], ["N", 0.8333, 0.5, 0.3604], ["N", 0.0, 0.8333, 0.3604], ["N", 1.0, 0.3333, 0.3604], ["H", 0.3333, 1.0, 0.3388], ["H", 0.1667, 0.1667, 0.3388], ["H", 0.3333, 0.5, 0.3388], ["H", 0.5, 0.8333, 0.3388], ["H", 0.6667, 0.6667, 0.3388], ["H", 0.6667, 0.1667, 0.3388], ["H", 0.8333, 0.5, 0.3388], ["H", 0.0, 0.8333, 0.3388], ["H", 1.0, 0.3333, 0.3388], ["Ga", 0.0009, 0.5051, 0.0011], ["Ga", 0.1747, 0.831, 0.9985], ["Ga", 0.0071, 0.9983, 0.0005], ["Ga", 0.166, 0.3313, 0.0015], ["Ga", 0.3351, 0.6635, 0.0006], ["Ga", 0.3377, 0.1629, 0.0025], ["Ga", 0.4987, 0.4953, 0.9996], ["Ga", 0.6692, 0.8342, 0.0002], ["Ga", 0.5074, 0.0016, 0.0001], ["Ga", 0.6734, 0.3375, 0.0011], ["Ga", 0.832, 0.6658, 0.997], ["Ga", 0.8389, 0.1739, 0.999], ["N", 0.1713, 0.6671, 0.0142], ["N", 0.3387, 0.9981, 0.014], ["N", 0.1707, 0.1664, 0.0141], ["N", 0.3353, 0.4972, 0.014], ["N", 0.5026, 0.8329, 0.0134], ["N", 0.5029, 0.3332, 0.0139], ["N", 0.665, 0.6642, 0.0126], ["N", 0.8386, 0.0019, 0.0127], ["N", 0.6716, 0.1691, 0.0138], ["N", 0.8353, 0.5048, 0.0141], ["N", 0.0033, 0.8288, 0.0122], ["N", 0.0037, 0.3382, 0.0139], ["Ga", 0.1673, 0.6671, 0.055], ["Ga", 0.3338, 0.9987, 0.0551], ["Ga", 0.1671, 0.1666, 0.0554], ["Ga", 0.3339, 0.5, 0.055], ["Ga", 0.5003, 0.8333, 0.0547], ["Ga", 0.5009, 0.3341, 0.0551], ["Ga", 0.6668, 0.6661, 0.0543], ["Ga", 0.8341, 0.0008, 0.0544], ["Ga", 0.6673, 0.1669, 0.0548], ["Ga", 0.8337, 0.5014, 0.0549], ["Ga", 0.0002, 0.8315, 0.0539], ["Ga", 0.9999, 0.3338, 0.0551], ["N", 0.0, 0.5, 0.0685], ["N", 0.1667, 0.8333, 0.0685], ["N", 0.0, 0.0, 0.0685], ["N", 0.1667, 0.3333, 0.0685], ["N", 0.3333, 0.6667, 0.0685], ["N", 0.3333, 0.1667, 0.0685], ["N", 0.5, 0.5, 0.0685], ["N", 0.6667, 0.8333, 0.0685], ["N", 0.5, 0.0, 0.0685], ["N", 0.6667, 0.3333, 0.0685], ["N", 0.8333, 0.6667, 0.0685], ["N", 0.8333, 0.1667, 0.0685], ["Ga", 0.0, 0.5, 0.1099], ["Ga", 0.1667, 0.8333, 0.1099], ["Ga", 0.0, 0.0, 0.1099], ["Ga", 0.1667, 0.3333, 0.1099], ["Ga", 0.3333, 0.6667, 0.1099], ["Ga", 0.3333, 0.1667, 0.1099], ["Ga", 0.5, 0.5, 0.1099], ["Ga", 0.6667, 0.8333, 0.1099], ["Ga", 0.5, 0.0, 0.1099], ["Ga", 0.6667, 0.3333, 0.1099], ["Ga", 0.8333, 0.6667, 0.1099], ["Ga", 0.8333, 0.1667, 0.1099], ["N", 0.1667, 0.6667, 0.1235], ["N", 0.3333, 1.0, 0.1235], ["N", 0.1667, 0.1667, 0.1235], ["N", 0.3333, 0.5, 0.1235], ["N", 0.5, 0.8333, 0.1235], ["N", 0.5, 0.3333, 0.1235], ["N", 0.6667, 0.6667, 0.1235], ["N", 0.8333, 1.0, 0.1235], ["N", 0.6667, 0.1667, 0.1235], ["N", 0.8333, 0.5, 0.1235], ["N", 0.0, 0.8333, 0.1235], ["N", 1.0, 0.3333, 0.1235], ["Ga", 0.1667, 0.6667, 0.1649], ["Ga", 0.3333, 1.0, 0.1649], ["Ga", 0.1667, 0.1667, 0.1649], ["Ga", 0.3333, 0.5, 0.1649], ["Ga", 0.5, 0.8333, 0.1649], ["Ga", 0.5, 0.3333, 0.1649], ["Ga", 0.6667, 0.6667, 0.1649], ["Ga", 0.8333, 1.0, 0.1649], ["Ga", 0.6667, 0.1667, 0.1649], ["Ga", 0.8333, 0.5, 0.1649], ["Ga", 0.0, 0.8333, 0.1649], ["Ga", 1.0, 0.3333, 0.1649], ["N", 0.0, 0.5, 0.1784], ["N", 0.1667, 0.8333, 0.1784], ["N", 0.0, 0.0, 0.1784], ["N", 0.1667, 0.3333, 0.1784], ["N", 0.3333, 0.6667, 0.1784], ["N", 0.3333, 0.1667, 0.1784], ["N", 0.5, 0.5, 0.1784], ["N", 0.6667, 0.8333, 0.1784], ["N", 0.5, 0.0, 0.1784], ["N", 0.6667, 0.3333, 0.1784], ["N", 0.8333, 0.6667, 0.1784], ["N", 0.8333, 0.1667, 0.1784], ["Ga", 0.0, 0.5, 0.2199], ["Ga", 0.1667, 0.8333, 0.2199], ["Ga", 0.0, 0.0, 0.2199], ["Ga", 0.1667, 0.3333, 0.2199], ["Ga", 0.3333, 0.6667, 0.2199], ["Ga", 0.3333, 0.1667, 0.2199], ["Ga", 0.5, 0.5, 0.2199], ["Ga", 0.6667, 0.8333, 0.2199], ["Ga", 0.5, 0.0, 0.2199], ["Ga", 0.6667, 0.3333, 0.2199], ["Ga", 0.8333, 0.6667, 0.2199], ["Ga", 0.8333, 0.1667, 0.2199], ["N", 0.1667, 0.6667, 0.2334], ["N", 0.3333, 1.0, 0.2334], ["N", 0.1667, 0.1667, 0.2334], ["N", 0.3333, 0.5, 0.2334], ["N", 0.5, 0.8333, 0.2334], ["N", 0.5, 0.3333, 0.2334], ["N", 0.6667, 0.6667, 0.2334], ["N", 0.8333, 1.0, 0.2334], ["N", 0.6667, 0.1667, 0.2334], ["N", 0.8333, 0.5, 0.2334], ["N", 0.0, 0.8333, 0.2334], ["N", 1.0, 0.3333, 0.2334], ["H", 0.3333, 1.0, 0.255], ["H", 0.1667, 0.1667, 0.255], ["H", 0.3333, 0.5, 0.255], ["H", 0.5, 0.8333, 0.255], ["H", 0.6667, 0.6667, 0.255], ["H", 0.6667, 0.1667, 0.255], ["H", 0.8333, 0.5, 0.255], ["H", 0.0, 0.8333, 0.255], ["H", 1.0, 0.3333, 0.255], ["Y", 0.8121, 0.4626, 0.6606], ["N", 0.913, 0.3547, 0.6853], ["O", 0.612, 0.9209, 0.8417], ["O", 0.039, 0.3521, 0.8014], ["Y", 0.2018, 0.5282, 0.77], ["O", 0.5648, 0.4902, 0.7978], ["O", 0.1507, 0.6551, 0.7995], ["O", 0.8575, 0.1856, 0.9608], ["O", 0.8469, 0.7945, 0.8527], ["O", 0.6471, 0.3235, 0.9033], ["Y", 0.1368, 0.4861, 0.9391], ["Ga", 0.3278, 0.995, 0.6444], ["N", 0.2912, 0.8227, 0.8557], ["N", 0.2953, 0.292, 0.817], ["Y", 0.8315, 0.0325, 0.8594], ["O", 0.5345, 0.5601, 0.8603], ["Ga", 0.7895, 0.22, 0.7127], ["O", 0.9781, 0.9694, 0.633], ["Ga", 0.2442, 0.8538, 0.7066], ["O", 0.5261, 0.0096, 0.9611], ["O", 0.905, 0.6643, 0.8071], ["O", 0.6951, 0.1634, 0.7974], ["O", 0.4223, 0.658, 0.7585], ["Ga", 0.2112, 0.3016, 0.7147], ["O", 0.0471, 0.544, 0.7404], ["Ga", 0.3153, 0.3065, 0.9483], ["N", 0.1077, 0.842, 0.7311], ["O", 0.1644, 0.6782, 0.6861], ["O", 0.5061, 0.6822, 0.6812], ["O", 0.0, 0.5272, 0.9626], ["Ga", 0.9806, 0.2771, 0.6569], ["O", 0.4056, 0.8892, 0.7248], ["Ga", 0.1453, 0.6916, 0.8795], ["O", 0.3522, 0.1352, 0.75], ["Y", 0.4157, 0.3482, 0.7652], ["Ga", 0.0684, 0.498, 0.7037], ["O", 0.3255, 0.3043, 0.6846], ["O", 0.1197, 0.105, 0.7138], ["O", 0.9565, 0.1218, 0.6771], ["Ga", 0.9686, 0.66, 0.7342], ["O", 0.8028, 0.6289, 0.6345], ["O", 0.5198, 0.5378, 0.6339], ["O", 0.6587, 0.9492, 0.759], ["Ga", 0.7174, 0.6007, 0.8616], ["O", 0.2358, 0.3516, 0.7523], ["O", 0.7415, 0.7747, 0.7099], ["Y", 0.9438, 0.4977, 0.8173], ["O", 0.6808, 0.3496, 0.9624], ["O", 0.216, 0.0685, 0.8654], ["O", 0.6267, 0.2606, 0.6667], ["Ga", 0.1522, 0.0162, 0.745], ["O", 0.3889, 0.6123, 0.8219], ["Ga", 0.3455, 0.9988, 0.8726], ["O", 0.3309, 0.6474, 0.9617], ["O", 0.4353, 0.9188, 0.7989], ["Y", 0.8568, 0.0194, 0.9423], ["O", 0.8018, 0.654, 0.9583], ["Y", 0.5343, 0.7916, 0.7205], ["Y", 0.1368, 0.1026, 0.6616], ["Ga", 0.704, 0.5967, 0.7206], ["O", 0.3719, 0.9959, 0.9108], ["O", 0.9593, 0.4169, 0.9107], ["O", 0.6389, 0.2214, 0.7288], ["O", 0.3434, 0.1633, 0.9624], ["Y", 0.4047, 0.8256, 0.935], ["Y", 0.4419, 0.7217, 0.8662], ["Ga", 0.2558, 0.8265, 0.8159], ["O", 0.0019, 0.5106, 0.6336], ["O", 0.3147, 0.0165, 0.6833], ["O", 0.6955, 0.022, 0.7002], ["O", 0.8339, 0.206, 0.6305], ["Ga", 0.7427, 0.6266, 0.7894], ["O", 0.5378, 0.4377, 0.7261], ["Ga", 0.6581, 0.2882, 0.866], ["Y", 0.5325, 0.1812, 0.9376], ["Y", 0.5474, 0.7848, 0.7934], ["O", 0.2644, 0.2173, 0.9144], ["O", 0.9535, 0.0782, 0.8209], ["O", 0.2024, 0.4499, 0.6997], ["Y", 0.6253, 0.6587, 0.9345], ["O", 0.7462, 0.792, 0.7955], ["O", 0.144, 0.3134, 0.6364], ["Ga", 0.1133, 0.2703, 0.8262], ["O", 0.4768, 0.4704, 0.9585], ["Ga", 0.9256, 0.8223, 0.8889], ["O", 0.7671, 0.6448, 0.9006], ["O", 0.9082, 0.2011, 0.7382], ["Ga", 0.9734, 0.3575, 0.8762], ["N", 0.4871, 0.1411, 0.8472], ["O", 0.2139, 0.8457, 0.9603], ["O", 0.9993, 0.0051, 0.7654], ["Ga", 0.4384, 0.4761, 0.8271], ["O", 0.0382, 0.5314, 0.8579], ["N", 0.1702, 0.8343, 0.6333], ["Y", 0.346, 0.4992, 0.6609], ["O", 0.4871, 0.0044, 0.6306], ["O", 0.2084, 0.9698, 0.8105], ["Ga", 0.1632, 0.6755, 0.6461], ["Ga", 0.1321, 0.1576, 0.8862], ["O", 0.842, 0.5803, 0.7007], ["O", 0.791, 0.223, 0.8625], ["Ga", 0.5694, 0.0539, 0.8249], ["Y", 0.8865, 0.0081, 0.718], ["O", 0.8018, 0.6114, 0.7538], ["Y", 0.665, 0.0524, 0.6559], ["N", 0.9517, 0.9996, 0.8989], ["N", 0.0717, 0.2651, 0.8657], ["O", 0.2981, 0.6358, 0.6329], ["Y", 0.4816, 0.2375, 0.699], ["O", 0.0221, 0.9992, 0.9614], ["O", 0.1739, 0.331, 0.9617], ["O", 0.0624, 0.7799, 0.9], ["O", 0.3173, 0.15, 0.632], ["O", 0.2552, 0.6498, 0.9033], ["Y", 0.8638, 0.1288, 0.7807], ["Y", 0.9748, 0.8944, 0.8071], ["Y", 0.6956, 0.7298, 0.6566], ["Y", 0.5178, 0.0493, 0.7573], ["O", 0.5555, 0.7864, 0.9063], ["O", 0.7456, 0.4605, 0.8475], ["Y", 0.1673, 0.969, 0.9339], ["Ga", 0.3148, 0.1412, 0.8307], ["O", 0.6693, 0.8772, 0.6324], ["Y", 0.832, 0.499, 0.9322], ["O", 0.677, 0.837, 0.9608]]}, "definitions": "The barrier for holes is the channel's valence edge less the insulator's, and that for electrons is the insulator's conduction edge less the channel's. By our own rule, the glass's valence edge passes over one filled level for every 20 anions, which in oxides usually puts it 0.2 to 0.7 eV under the highest, and with nitrogen can put it further. Its conduction edge passes over up to as many empty levels that are spread over fewer than ten atoms.", "run_times": ["r²SCAN and HSE06 on the channel's crystal (4 atoms): 11 s on 16 vCPUs (Intel Xeon).", "melt, quench and vibrations of the glass with PET-MAD, 6 runs (112 atoms): 2,056 to 2,208 s each on 4 vCPUs (AMD EPYC).", "r²SCAN relaxation of the glass in the DFT code, 6 runs (112 atoms): 217 to 766 s each on 16 vCPUs (Intel Xeon).", "levels of the glass in the DFT code, once with HSE06 and twice with dielectric-dependent PBE0, 6 runs (112 atoms): 439 to 732 s each on 16 vCPUs (Intel Xeon).", "melt and quench of the insulator on the channel with PET-MAD, 10 runs (293 atoms): 1,426 to 2,333 s each on 16 vCPUs (AMD EPYC).", "r²SCAN relaxation of the stack in the DFT code, 10 runs (383 atoms): 389 to 829 s each on 16 vCPUs (Intel Xeon)."]}